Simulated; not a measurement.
{"title": "HBr breaking the Ge–Ge back bond of (*Ge)(*GeH)₂GeBr, on Ge(110), with one H on each top Ge atom", "sort": "cleavage of a back bond", "process": "chemical etching, by neutral molecules or atoms in a vacuum, with no ions, light or solvent", "equation": "(*Ge)(*GeH)₂GeBr + HBr(g) → (*GeH)₂GeBr₂ + *GeH", "notation": "A star marks an atom that is bound to the rest of the solid, a dot a dangling bond, and (g) one molecule or atom in the gas.", "surface": "Ge(110), with one H on each top Ge atom. On the reacting Ge atom, Br took the place of H.", "molecules": ["HBr, hydrogen bromide"], "series": [{"series": "A molecule breaks one of a surface atom's bonds (the proton's relay: none; the surface: Ge(110), with one H on each top Ge atom; the site: 1; the bond: to *Ge (a back bond); the atom's end groups: Br; the atom's bonds to the solid: 3)", "what_changes": "the etchant", "here": "HBr"}, {"series": "A molecule breaks one of a surface atom's bonds (the etchant: HBr; the proton's relay: none; the surface: Ge(110), with one H on each top Ge atom; the site: 1; the atom's end groups: Br; the atom's bonds to the solid: 3; the kind of bond: one to the solid)", "what_changes": "the bond", "here": "to *Ge (a back bond)"}, {"series": "A molecule breaks one of a surface atom's bonds (the etchant: HBr; the proton's relay: none; the surface: Ge(110), with one H on each top Ge atom; the site: 1; the bond: to *Ge (a back bond); the atom's bonds to the solid: 3)", "what_changes": "the atom's end groups", "here": "Br"}, {"series": "A molecule breaks one of a surface atom's bonds (the etchant: HBr; the proton's relay: none; the atom's end groups: Br; the atom's bonds to the solid: 3; the kind of bond: one to the solid)", "what_changes": "the surface and its site, and where an atom has unlike bonds the one that breaks", "here": "Ge(110), with one H on each top Ge atom; site 1; (*Ge)(*GeH)₂GeBr; bond to *Ge (a back bond)"}, {"series": "A molecule breaks one of a surface atom's bonds (the etchant: HBr; the proton's relay: none; the surface: Ge(110), with one H on each top Ge atom; the site: 1; the atom's end groups at first: Br; the kind of bond: one to the solid; the earlier steps' gas: HBr)", "what_changes": "the number of earlier steps on that atom, and where an atom has unlike bonds the one that breaks", "here": "0, (*Ge)(*GeH)₂GeBr, bond to *Ge (a back bond)"}, {"series": "A molecule breaks one of a surface atom's bonds (the etchant: HX; the proton's relay: none; the surface: Ge(110), with one H on each top Ge atom; the site: 1; the bond: to *Ge (a back bond); the atom's end groups: X; the atom's bonds to the solid: 3)", "what_changes": "the halogen X", "here": "Br"}], "method": {"slab": "The slab was cut from the bulk crystal, with 5 atomic layers and an H-capped back. The lowest layer and its H are held. For this record DFT relaxed all but the 24 held atoms of the slab's 84 (Ge₆₀H₂₃Br), in a periodic cell of 12.00 by 11.31 Å at 90° (1.36 nm²) that is 27.5 Å high. The cell's sides and the held atoms' places were set beforehand, with our DFT code, another plane-wave PAW code.", "dft": "Plane-wave PAW DFT in VASP 6.6.1, with a cutoff of 500 eV, a 2×2 mesh of k-points shifted from Γ by 0.5 and 0.5 of a step, Gaussian smearing of 0.01 eV and a dipole correction. Each gas is one molecule in a box, at the same cutoff. The PAW datasets are VASP's Br_GW, Ge_GW, Ge_d and H_GW, whose projectors are applied in real space on slabs. Of an element's two, the one with the d shell as valence is for its atoms in the bonds that the search named, those that leave, those bound to N, O or F before the step, and a gas's. Structures were converged on r²SCAN+rVV10's own forces, to 0.045 eV/Å unless a doubt says otherwise, by our optimiser, in which a learned potential only chooses the next point. Each energy is then a single point from a fresh start, with its total moment held at a whole number. Where a closed shell on a slab had orbitals that polarise easily, or a narrow gap, a start with opposed moments was tried too, and a triplet if that won, if the gap was narrow or, in r²SCAN+rVV10, if one atom had filled and empty levels close together. A molecule with a small gap was tried at other total moments. Other methods began from r²SCAN+rVV10's moments, and on a slab kept an open shell's total. The lowest state is given, and that search can miss a lower one. The values in HSE06-D3(BJ), rev-vdW-DF2 and RPBE are such single points on r²SCAN+rVV10's structures, and not those methods' own minima or saddles. RPBE has no dispersion term, so can put a state that dispersion binds, as it does a large adsorbed molecule, far too high. Short launches in RPBE start each run, seed its spins, and print the charges of r²SCAN+rVV10's orbitals, which they then hold still. Their energies and forces, of which VASP can warn, aren't used. HSE06's exact exchange is on VASP's coarser grid (PRECFOCK = Fast), which by an estimate puts about 1% of such cases off by 0.02 to 0.05 eV, or over 10% of a small value.", "search": "Paths were searched with the potential PET-MAD (PET-MAD-S 1.6, learned from r²SCAN without spin), with D3(BJ) added. From 1 choice of reacting atoms it relaxed 112 poses with the bonds half made, tried to climb from 16 of them to saddles, and drove the bonds from 10 other starts, and found 16 paths, repeats included. 2 of the lowest paths were then tried in DFT. The record gives one that runs downhill from the gas if there is one, and otherwise the lowest, preferring those without side reactions. Each saddle has a negative curvature in DFT, and was followed down on both sides. A lower path, or another reaction altogether, may exist. Any barrier between the gas and the path's start wasn't searched for in DFT. Beside those counts, a second search from 40 new starts, with another learned potential, offered DFT one further path. The lowest product was also sought by a second search, from new starts.", "clusters": "A value “on a cluster” is the slab's in HSE06-D3(BJ), plus the named method's less HSE06-D3(BJ)'s on H16Br2Ge7, which is cut from each structure around the reacting atoms, with H on its 13 cut bonds. A gas is its own cluster. Those runs are PySCF's, all-electron and scalar-relativistic (X2C), with density fitting and no counterpoise correction. The functionals are in x2c-TZVPPall with added diffuse functions, and the VV10 and rVV10 terms are evaluated on densities that were converged without them. Whatever the cluster leaves out, such as most of a molecule's binding by dispersion, stays the hybrid's. As a test of the cut, the change from r²SCAN+rVV10 to HSE06-D3(BJ) in the barrier differs by 0.01 eV between cluster and slab, or 1% of that value. In six steps of deposition, ωB97M-V's values on a cluster lay a mean 0.07 eV (6%) from its values on the whole slab in our DFT code, mostly binding more, and 0.19 eV (25%) for one adsorption.", "zero_point_terms": "They are harmonic, from the vibrations of 12 atoms at and around the reacting bonds, with all the others held. DFT's are from central differences of 0.03 Å, which soften the turning of an X–H, so that a free H₂'s or HF's reads up to about 200i cm⁻¹. "}, "known_errors": ["Where 17 saddles from the same search were set against experiments, mostly for small molecules on silicon and metals, r²SCAN+rVV10's energy from the gas was off by 0.38 eV on average (70% of their mean size), and too low in 16. Against seven measured activation energies of eliminations from silanes, halodisilanes and germanes in the gas, r²SCAN+rVV10 with zero-point terms was off by 0.18 eV on average (8%), and missed our mark on the changes between like reactions (0.28 eV off, or about 100% of their mean size). On those molecules ωB97M-V (7%) and CCSD(T) (5%) met our marks. The highest step of one atom's removal didn't predict the measured activation energies of eight whole etches of Si and SiO₂, and missed our mark. Three of those, all by halogens or their atoms, had a stage for which no path to a stable product was found, and the other five were off by 0.8 eV on average (about 80%). These checks, and any counts of repeated searches, are from calculations in our DFT code, another code. The quickest 26 of 28 steps that were searched afresh in both codes had the same sort of outcome, though in one a search found only a part of the path. Their r²SCAN+rVV10 barriers and other energies differed by a mean 0.018 eV (under 2%), and by at most 0.05 eV but for two reaction energies (0.13 and 0.28 eV), whose searches probably found different products. The other 2 weren't compared.", "In a random 44 steps with a whole barrier, a harder search from another seed moved that by a mean 0.04 eV (3%), and lowered no highest saddle by over 0.05 eV, but in two it found only a barrier 0.3 or 0.5 eV (5 or 48%) higher. Of eight with a partial or stray path, it lowered one by 1.05 eV (75% of those barriers' mean). Of 11 with no barrier, it gave a saddle in one. ", "Energies are electronic ones, extrapolated to no smearing, with no zero-point, thermal or entropy terms and no spin–orbit coupling. They hold for this slab and coverage, and the slab's size wasn't varied for this case."], "reacting_bonds": {"mechanism_searched": "The reacting Ge atom gains Br, and the Ge atom from which it parts gains H.", "site_and_mechanism": "directly", "bonds_to_form": ["Ge49–Br85", "Ge45–H86"], "bonds_to_break": ["Br85–H86", "Ge49–Ge45"]}, "outcome": "One saddle was found on the path.", "values": [{"quantity": "barrier", "definition": "The energy of the saddle less that of the adsorbed complex. The path itself starts 0.07 eV above the latter, and no barrier between those two was calculated.", "eV": {"r²SCAN+rVV10": 1.94, "HSE06-D3(BJ)": 1.98, "rev-vdW-DF2": 1.7, "RPBE": 2.0, "ωB97M-V on a cluster": 2.19}, "agreement": "The slab's 3 methods with dispersion span 0.28 eV, or 14% of r²SCAN+rVV10's value.", "zero_point_term_to_add_eV": {"r²SCAN+rVV10": -0.04}}, {"quantity": "saddle's energy from the gas", "definition": "The energy of the saddle less that of the reactants apart. It's negative where the saddle lies below the gas's level.", "eV": {"r²SCAN+rVV10": 1.72, "HSE06-D3(BJ)": 1.72, "rev-vdW-DF2": 1.46, "RPBE": 1.98, "ωB97M-V on a cluster": 1.97}, "agreement": "The slab's 3 methods with dispersion agree on the sign, and span 0.26 eV, or 15% of r²SCAN+rVV10's value. RPBE, without dispersion, has the same sign as r²SCAN+rVV10.", "zero_point_term_to_add_eV": {"r²SCAN+rVV10": -0.02}}, {"quantity": "reverse barrier", "definition": "The energy of the saddle less that of the path's end.", "eV": {"r²SCAN+rVV10": 1.94, "HSE06-D3(BJ)": 1.9, "rev-vdW-DF2": 1.72, "RPBE": 1.91, "ωB97M-V on a cluster": 2.18}, "agreement": "The slab's 3 methods with dispersion span 0.22 eV, or 11% of r²SCAN+rVV10's value.", "zero_point_term_to_add_eV": {"r²SCAN+rVV10": -0.07}}, {"quantity": "adsorption energy", "definition": "The energy of the adsorbed complex less that of the reactants apart. It's negative where the gas binds, before it reacts. Only places near the reacting sites were searched.", "eV": {"r²SCAN+rVV10": -0.22, "HSE06-D3(BJ)": -0.27, "rev-vdW-DF2": -0.23, "RPBE": -0.01, "ωB97M-V on a cluster": -0.22}, "agreement": "The slab's 3 methods with dispersion agree on the sign, and span 0.05 eV, or 23% of r²SCAN+rVV10's value.", "zero_point_term_to_add_eV": {"r²SCAN+rVV10": 0.03}}, {"quantity": "reaction energy", "definition": "The energy of the path's end less that of the reactants apart. It's negative where the step releases energy. The product is the minimum in which this path ends, and may not be the lowest.", "eV": {"r²SCAN+rVV10": -0.22, "HSE06-D3(BJ)": -0.19, "rev-vdW-DF2": -0.26, "RPBE": 0.07, "ωB97M-V on a cluster": -0.21}, "agreement": "The slab's 3 methods with dispersion agree on the sign, and span 0.07 eV, or 32% of r²SCAN+rVV10's value. RPBE, without dispersion, has the opposite sign to r²SCAN+rVV10.", "zero_point_term_to_add_eV": {"r²SCAN+rVV10": 0.05}}], "rate_constants": {"about": "log₁₀ of rates in s⁻¹ over one saddle at one site, by harmonic transition-state theory. Each takes its method's energies, and r²SCAN+rVV10's quantum vibrations of the atoms that the zero-point terms cover, with those under 50 cm⁻¹ raised to that. The spread is that of the methods with dispersion. It isn't the whole error, since tunnelling, other paths, anharmonic motion and the other atoms' entropy are left out. None is given where a barrier is too low for the theory, or from a molecule that the method binds by under 3kT. They haven't been checked against measurements, and aren't rates of growth or etching.", "tables": [{"of": "From the gas over the saddle. It's for a free site and an ideal gas at 1 Torr, and holds while adsorbed molecules mostly desorb again. None is given where they would mostly fill the site.", "rates": [{"celsius": 25, "log10_per_second": {"r²SCAN+rVV10": -25.8, "HSE06-D3(BJ)": -25.7, "rev-vdW-DF2": -21.4, "RPBE": -30.2, "ωB97M-V on a cluster": -30.0}, "spread_in_decades": 8.6}, {"celsius": 250, "log10_per_second": {"r²SCAN+rVV10": -13.2, "HSE06-D3(BJ)": -13.1, "rev-vdW-DF2": -10.6, "RPBE": -15.7, "ωB97M-V on a cluster": -15.5}, "spread_in_decades": 4.9}, {"celsius": 600, "log10_per_second": {"r²SCAN+rVV10": -6.3, "HSE06-D3(BJ)": -6.3, "rev-vdW-DF2": -4.8, "RPBE": -7.8, "ωB97M-V on a cluster": -7.7}, "spread_in_decades": 2.9}]}, {"of": "From the adsorbed complex over the saddle. The molecule can desorb instead, so this doesn't rank gases by how readily they react.", "rates": [{"celsius": 25, "log10_per_second": {"r²SCAN+rVV10": -19.4, "HSE06-D3(BJ)": -20.2, "rev-vdW-DF2": -15.3, "RPBE": null, "ωB97M-V on a cluster": -23.6}, "spread_in_decades": 8.3}, {"celsius": 250, "log10_per_second": {"r²SCAN+rVV10": -5.5, "HSE06-D3(BJ)": -6.0, "rev-vdW-DF2": -3.2, "RPBE": null, "ωB97M-V on a cluster": -7.9}, "spread_in_decades": 4.7}, {"celsius": 600, "log10_per_second": {"r²SCAN+rVV10": null, "HSE06-D3(BJ)": 1.6, "rev-vdW-DF2": null, "RPBE": null, "ωB97M-V on a cluster": null}}]}, {"of": "Backwards from the path's end over the saddle.", "rates": [{"celsius": 25, "log10_per_second": {"r²SCAN+rVV10": -18.5, "HSE06-D3(BJ)": -17.8, "rev-vdW-DF2": -14.7, "RPBE": -18.0, "ωB97M-V on a cluster": -22.5}, "spread_in_decades": 7.8}, {"celsius": 250, "log10_per_second": {"r²SCAN+rVV10": -4.6, "HSE06-D3(BJ)": -4.2, "rev-vdW-DF2": -2.4, "RPBE": -4.3, "ωB97M-V on a cluster": -6.9}, "spread_in_decades": 4.5}, {"celsius": 600, "log10_per_second": {"r²SCAN+rVV10": 2.8, "HSE06-D3(BJ)": 3.1, "rev-vdW-DF2": 4.1, "RPBE": 3.0, "ωB97M-V on a cluster": 1.5}, "spread_in_decades": 2.6}]}]}, "notes": ["A separate search over sites and conformers found no product of this equation alone that lies more than 0.05 eV below this path's."], "states": {"about": "All of these are r²SCAN+rVV10's, unless a key names another method. An atom's number is its place in the cell, and a bonded neighbour is any atom within about 1.3 times the sum of the covalent radii, which at a saddle can be a mere contact. Energies count from the surface before the step, with any arriving gas far away. An imaginary wavenumber is from DFT's curvature along a direction that the optimiser's model gave, so its size is roughly a lower limit. Stiff vibrations are the harmonic ones above 1300 cm⁻¹, of the atoms around the reacting bonds alone. A slab's gap and edges are those of the whole thin slab at its k-points, surface states and underside included, so they aren't the material's own. Those points omit Γ, so they can overstate even the slab's gap, and serve only to compare states. Where a molecule has no bound empty level, its LUMO is a state of its box. The dipole is the whole cell's, and is positive where its positive end is on top. Bader's charges are left out where their basins were doubtful, and on a slab with covalent bonds between like atoms, where their signs can mislead. Hirshfeld's are on another scale, and are usually several times smaller. ", "in_order": [{"state": "the surface before the step", "is": "a minimum", "lengths_Å": {"Ge49–Ge45": 2.44}, "stiff_vibrations_per_cm": [2071, 2077], "bonded_neighbours_Å": {"Ge45": "Ge49 2.44, Ge39 2.45, Ge37 2.45, Ge28 2.46", "Ge49": "Br84 2.36, Ge55 2.43, Ge57 2.43, Ge45 2.44"}, "hirshfeld_charges_e": {"Ge45": 0.0, "Ge49": 0.09}, "gap_eV": {"r²SCAN+rVV10": 2.11, "HSE06-D3(BJ)": 2.46}, "band_edges_from_the_vacuum_eV": {"r²SCAN+rVV10": {"highest_filled": -5.2, "lowest_empty": -3.09}, "HSE06-D3(BJ)": {"highest_filled": -5.38, "lowest_empty": -2.93}}, "dipole_e_Å": -0.19}, {"state": "the arriving gas", "is": "a molecule of HBr", "lengths_Å": {"Br85–H86": 1.42}, "stiff_vibrations_per_cm": [2650], "bonded_neighbours_Å": {"Br85": "H86 1.42", "H86": "Br85 1.42"}, "hirshfeld_charges_e": {"Br85": -0.09, "H86": 0.09}, "homo_lumo_gap_eV": {"r²SCAN+rVV10": 6.77, "HSE06-D3(BJ)": 7.31}}, {"state": "the adsorbed complex", "is": "a minimum off the path, the lowest that was found with the gas whole, which may lie at another site", "energy_eV": -0.22, "lengths_Å": {"Br85–H86": 1.43, "H86–Br84": 2.52, "Br85–H74": 3.08}, "stiff_vibrations_per_cm": [2074, 2077, 2454], "bonded_neighbours_Å": {"H74": "Ge51 1.55", "Br84": "Ge49 2.38", "Br85": "H86 1.43", "H86": "Br85 1.43"}, "hirshfeld_charges_e": {"H74": -0.06, "Br84": -0.09, "Br85": -0.08, "H86": 0.05}, "gap_eV": {"r²SCAN+rVV10": 2.08, "HSE06-D3(BJ)": 2.44}, "dipole_e_Å": -0.36}, {"state": "the path's start", "is": "a minimum", "energy_eV": -0.14, "lengths_Å": {"Ge49–Br85": 6.16, "Ge45–H86": 6.77, "Br85–H86": 1.42, "Ge49–Ge45": 2.44}}, {"state": "the saddle", "is": "a saddle", "energy_eV": 1.72, "lengths_Å": {"Ge49–Br85": 2.72, "Ge45–H86": 2.31, "Br85–H86": 1.47, "Ge49–Ge45": 3.08}, "angles_deg": {"H86–Br85–Ge49": 75, "Ge45–Ge49–Br85": 78, "Br85–H86–Ge45": 148, "Ge49–Ge45–H86": 59}, "imaginary_wavenumber_per_cm": 269, "stiff_vibrations_per_cm": [1987, 2079, 2081], "bonded_neighbours_Å": {"Ge45": "Ge28 2.49, Ge37 2.50, Ge39 2.50", "Ge49": "Ge55 2.44, Ge57 2.44, Br84 2.45, Br85 2.72", "Br85": "H86 1.47, Ge49 2.72", "H86": "Br85 1.47"}, "hirshfeld_charges_e": {"Ge45": -0.06, "Ge49": 0.15, "Br85": 0.12, "H86": 0.05}, "gap_eV": {"r²SCAN+rVV10": 1.12, "HSE06-D3(BJ)": 1.48}, "dipole_e_Å": -0.21}, {"state": "the path's end", "is": "a minimum", "energy_eV": -0.22, "lengths_Å": {"Ge49–Br85": 2.34, "Ge45–H86": 1.54, "Br85–H86": 2.93, "Ge49–Ge45": 4.08}, "stiff_vibrations_per_cm": [2031, 2070, 2071], "bonded_neighbours_Å": {"Ge45": "H86 1.54, Ge28 2.43, Ge37 2.44, Ge39 2.44", "Ge49": "Br85 2.34, Br84 2.35, Ge55 2.47, Ge57 2.47", "Br85": "Ge49 2.34", "H86": "Ge45 1.54"}, "hirshfeld_charges_e": {"Ge45": 0.04, "Ge49": 0.18, "Br85": -0.09, "H86": -0.08}, "gap_eV": {"r²SCAN+rVV10": 1.99, "HSE06-D3(BJ)": 2.36}, "dipole_e_Å": -0.39}]}, "structures": {"about": "Positions in Å of the reacting groups and the atoms that hold them, with the vacuum along +z. The minima and saddles are r²SCAN+rVV10's. The slab is periodic in its plane, so two bonded atoms may be printed a cell apart.", "the path's start": "Ge28 6.00 1.41 11.24; Ge37 4.00 -1.44 13.25; Ge39 8.01 -1.44 13.25; Ge45 6.00 -0.03 13.23; Ge49 6.00 1.49 15.15; Ge55 3.97 2.83 15.21; Ge57 8.03 2.83 15.21; Br84 6.00 0.22 17.14; Br85 5.99 -3.23 19.12; H86 5.98 -4.43 18.37", "the saddle": "Ge28 6.00 1.37 11.31; Ge37 4.08 -1.37 13.26; Ge39 7.92 -1.37 13.26; Ge45 6.00 0.21 13.51; Ge49 6.00 2.23 15.83; Ge55 3.76 3.01 15.24; Ge57 8.24 3.01 15.24; Br84 6.00 3.19 18.08; Br85 6.00 -0.15 17.14; H86 6.00 -0.51 15.71", "the path's end": "Ge28 6.00 1.40 11.19; Ge37 4.00 -1.43 13.25; Ge39 8.00 -1.43 13.25; Ge45 6.00 -0.04 13.14; Ge49 6.00 2.44 16.39; Ge55 3.84 3.02 15.35; Ge57 8.16 3.02 15.35; Br84 6.00 3.70 18.36; Br85 6.00 0.23 17.18; H86 6.00 0.94 14.34"}, "run_times": ["search for the step's paths with the learned potential PET-MAD and D3(BJ) (86 atoms): 936 s on 16 vCPUs (Intel Xeon).", "starts for a second search with the learned potential PET-MAD and D3(BJ) (86 atoms): 180 s on 8 vCPUs (Intel Xeon).", "searches for saddles and their ends with a learned potential, and not DFT (86 atoms): 56 s on one shared H100.", "single points on a second search's paths with the learned potential PET-MAD and D3(BJ) (86 atoms): 24 s on 4 vCPUs (Intel Xeon).", "search for the lowest product with the learned potential PET-MAD and D3(BJ) (86 atoms): 209 s on 16 vCPUs (AMD EPYC).", "first guesses at the step's saddles with the learned potential PET-MAD and D3(BJ) (86 atoms): 279 s on 16 vCPUs (AMD EPYC).", "relaxations with a learned potential, and not DFT (86 atoms): 13 s on one shared H100.", "checks of the proposed structures with the learned potential PET-MAD and D3(BJ) (86 atoms): 15 s on 8 vCPUs (Intel Xeon).", "single points of a molecule or a capped cluster in HSE06-D3(BJ), ωB97M-V, r²SCAN+rVV10, in a triple-zeta basis, in PySCF, 4 runs (23 to 25 atoms): 268 to 365 s each on 16 vCPUs (AMD EPYC).", "single points of a molecule or a capped cluster in HSE06-D3(BJ), ωB97M-V, r²SCAN+rVV10, in a triple-zeta basis, in PySCF (2 atoms): 10 s on 8 vCPUs (AMD EPYC)."]}